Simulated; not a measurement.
{"formula": "Nb3Au", "space_group": "Pm-3n", "property": "relaxed structure and ground state", "method": {"name": "PBE", "program": "dft", "in_general": "The crystal is relaxed with density functional theory in a plane-wave PAW code, using PBE, a GGA functional, with spin. DFT starts from a learned potential's guess (PET-MAD or PET-OMat) where that lies near the starting structure, and from the starting structure too where the guess goes far. A few collinear magnetic orders are tried wherever a moment survives, and the relaxation keeps the starting symmetry unless such an order lowers it. All this is at 0 K, for perfectly ordered crystals, without zero-point energy, spin–orbit coupling, a Hubbard U or long-range dispersion forces."}, "structure": {"cell": {"a": 5.236}, "sites": [["Nb", "6c", 0.25, 0, 0.5], ["Au", "2a", 0, 0, 0]], "relaxed_in": "PBE", "starting_structure": "a measured one from the Crystallography Open Database", "before_relaxation": {"space_group": "Pm-3n", "cell": {"a": 5.208}, "sites": [["Nb", "6c", 0.25, 0, 0.5], ["Au", "2a", 0, 0, 0]]}}, "values": {"volume_Å3_per_atom": 17.94, "density_g_per_cm3": 11.01, "formation_energy_eV_per_atom": -0.109, "band_gap_eV": 0.0, "magnetic_order": "none"}, "measured": ["Measured at an unlisted temperature: a = 5.208 Å (Flükiger et al., Physics Letters A, 1969; COD 1510254). The relaxed volume is 1.6% larger."], "notes_on_the_results": {"notes": ["Relaxed Nb₃Au: space group Pm-3n, 8 atoms in the primitive cell, 17.94 Å³ per atom, 11.01 g/cm³", "Neighbours: Nb has 10 Nb (2 at 2.62 and 8 at 3.21 Å) and 4 Au at 2.93 Å. Au has 12 Nb at 2.93 Å [icosahedron].", "Formation energy: −0.109 eV per atom, from bcc Nb (space group Im-3m) and fcc Au (space group Fm-3m).", "Magnetism: no moments. No lower state came from starting with parallel or opposed spins. The first, coarse run had moments, which died in the relaxation.", "Band gap (PBE): none, so it is a metal. The density of states at the Fermi level, averaged over about 0.1 eV, is 1.76 per eV per atom."]}, "run_times": {"this_calculation": ["PBE single point, 11 runs: from 5 s (8 atoms, 256 k-points, light settings) to 43 s (16 atoms, 128 k-points, spin-polarised, light settings) on 4 vCPUs, summing to 2.5 min.", "PBE relaxation, 2 runs (8 atoms, 256 k-points, spin-polarised): 11 s (4 steps) and 12 s (5 steps) on 4 vCPUs (Intel Xeon).", "PBE single point with band energies (8 atoms, 500 k-points, bands at 78 k-points): 11 s on 4 vCPUs (Intel Xeon).", "Together these used 12 vCPU-minutes."]}}